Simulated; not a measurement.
{"formula": "CeAsSe", "space_group": "Pnma", "property": "Bader charges", "method": {"name": "r²SCAN, with Bader's analysis of the density", "program": "our DFT code", "known_error": "In our tests on over 100 crystals, our DFT code's and VASP's mean charges of an element differed by 0.01 e in the median, and by about 0.3 e at most, in perchlorates, where our DFT code's match a calculation with all the electrons."}, "notes": ["A Bader charge is not an oxidation state: in a salt it's usually smaller, and in an alloy it also counts how the atoms share the space.", "Our own script averages the atoms' charges, and gives any maximum of the density on a bond between two like atoms of a non-metal or metalloid to those atoms.", "Electrons between the atoms, as in an electride, count as an atom's unless the density has a maximum there.", "The remaining notes are on the crystal's structure and ground state.", "r²SCAN leaves the 4f electron of trivalent Ce at the Fermi level, which can make an insulator a metal. A partly filled 4f shell has several states in r²SCAN, and a calculation can end in one that is up to 0.1 eV per atom above the lowest.", "r²SCAN can give a metal moments that are too large, or that the real one lacks, and can choose the wrong order."], "caution": "The crystal's structure or ground state is in some doubt; see the notes after the results.", "structure": {"cell": {"a": 5.815, "b": 5.791, "c": 17.806}, "sites": [["Ce", "4c", 0.0103, 0.25, 0.1374], ["Ce", "4c", 0.4884, 0.25, 0.856], ["As", "8d", 0.2139, 0.0335, 0.5018], ["Se", "4c", 0.008, 0.25, 0.3126], ["Se", "4c", 0.4915, 0.25, 0.6825]], "relaxed_in": "r²SCAN", "starting_structure": "a measured one from the Crystallography Open Database"}, "values": {"mean_charges_e": {"Ce": 1.74, "As": -0.55, "Se": -1.19}, "mean_basin_volumes_Å3": {"Ce": 20.3, "As": 25.0, "Se": 29.7}}, "ground_state": {"method": "r²SCAN", "program": "our DFT code", "energy_above_hull_meV_per_atom": 0, "magnetic_order": "ferromagnetic", "kind_of_order_is_decided_in_this_method": false}, "notes_on_the_results": {"notes": ["The remaining notes are on the crystal's structure and ground state.", "The magnetic order is undecided, since the lowest states are too close to rank with confidence."]}, "run_times": {"this_property": ["Our DFT code, r²SCAN single point with Bader charges, with its SCF unconverged (24 atoms, 144 k-points, spin-polarised): 9.5 min on 16 vCPUs (AMD EPYC).", "Our DFT code, r²SCAN single point with Bader charges (24 atoms, 144 k-points, spin-polarised): 30 min on 32 vCPUs (Intel Xeon).", "Together these used 18 vCPU-hours."]}}